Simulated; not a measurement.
{"series": "Dopants on 3.7% of the As sites of InAs (6.6×10²⁰ cm⁻³)", "what_changes": "the dopant", "about": "These values are gathered from the members' own records, and the series may have further members that aren't given here. A pair of members is compared in the methods that have both. The methods disagree on it if two put it in opposite orders, each by more than any stated margin, and it's otherwise too close to tell if one is within that margin. Signs are counted likewise. A percentage is null where the mean size is within the margin. Agreement between methods doesn't show that they're right.", "quantities": [{"quantity": "free electrons for each dopant, with holes negative", "methods_and_checks": ["Plane-wave PAW calculations in VASP 6.6.1 (our patched build) of ordered supercells with the undoped lattice, on r²SCAN's structures (with rVV10 in a layered host), with no spin–orbit coupling. Our own script unfolds their bands onto the host's."], "members": [{"member": "C", "HSE06": -1.0, "r²SCAN": -1.0, "TASK": -1.0, "LAK": -1.0}, {"member": "O", "note": "In HSE06, r²SCAN, TASK and LAK its carriers are neither clearly free nor clearly bound. In HSE06, r²SCAN, TASK and LAK a band edge isn't well defined."}, {"member": "Si", "HSE06": -1.0, "r²SCAN": -1.0, "TASK": -1.0, "LAK": -1.0}, {"member": "S", "note": "In HSE06, r²SCAN, TASK and LAK its effect on the Fermi level is uncertain.", "HSE06": 1.0, "r²SCAN": 1.0, "TASK": 1.0, "LAK": 1.0}, {"member": "Ge", "HSE06": -1.0, "r²SCAN": -1.0, "TASK": -1.0, "LAK": -1.0}, {"member": "Se", "HSE06": 1.0, "r²SCAN": 1.0, "TASK": 1.0, "LAK": 1.0}, {"member": "Te", "HSE06": 1.0, "r²SCAN": 1.0, "TASK": 1.0, "LAK": 1.0}], "agreement": {"margin": 0.15, "all methods": {"on_each_member's_sign": {"agree": 6, "disagree": 0}, "on_each_pair's_order": {"agree": 9, "disagree": 0, "too_close_to_tell": 6}}, "r²SCAN against HSE06": {"on_each_member's_sign": {"agree": 6, "disagree": 0}, "on_each_pair's_order": {"agree": 9, "disagree": 0, "too_close_to_tell": 6}, "mean_difference": 0.0, "mean_absolute_difference_as_percent_of_the_mean_size": 0.0, "mean_absolute_difference_in_changes_between_members_as_percent_of_their_mean_size": 0.0}, "TASK against HSE06": {"on_each_member's_sign": {"agree": 6, "disagree": 0}, "on_each_pair's_order": {"agree": 9, "disagree": 0, "too_close_to_tell": 6}, "mean_difference": 0.0, "mean_absolute_difference_as_percent_of_the_mean_size": 0.0, "mean_absolute_difference_in_changes_between_members_as_percent_of_their_mean_size": 0.0}, "LAK against HSE06": {"on_each_member's_sign": {"agree": 6, "disagree": 0}, "on_each_pair's_order": {"agree": 9, "disagree": 0, "too_close_to_tell": 6}, "mean_difference": 0.0, "mean_absolute_difference_as_percent_of_the_mean_size": 0.0, "mean_absolute_difference_in_changes_between_members_as_percent_of_their_mean_size": 0.0}}}, {"quantity": "the change in the gap between the host's band edges, at the undoped lattice, in eV", "methods_and_checks": ["Plane-wave PAW calculations in VASP 6.6.1 (our patched build) of ordered supercells with the undoped lattice, on r²SCAN's structures (with rVV10 in a layered host), with no spin–orbit coupling. Our own script unfolds their bands onto the host's. None of these functionals has the carriers' dynamical screening, which narrows a real doped crystal's gap, and only the hybrid has part of their exchange. The gap's narrowing by carriers missed our check: for Si in β-Ga₂O₃ and Zn in GaAs, HSE06 gave only about 12% of that inferred from measurements, and the meta-GGAs about 5%. For 11 isovalent dopants in tetrahedral hosts and In₂O₃, HSE06's change of gap, with the lattice free, always had the measured sign, and a median error of 0.02 eV, or 18% (15 to 34% in the meta-GGAs). It missed our check on the differences between one host's dopants. The array's shape matters. For 147 dopants in two shapes of cell, scaled to one concentration, r²SCAN's change of gap differed by a median of 0.012 eV (28% of it), and for one in ten by over 0.04 eV, or more than its own size. The edges are the host's own, at Γ and at Γ, and each is the mean of any states that the dopant splits, at one k-point of the cell. Its own states, a split-off one or another valley may lie further into the gap."], "members": [{"member": "C", "HSE06": -0.135, "r²SCAN": -0.113, "TASK": -0.149, "LAK": -0.14}, {"member": "O", "note": "In HSE06, r²SCAN, TASK and LAK its carriers are neither clearly free nor clearly bound. In HSE06, r²SCAN, TASK and LAK a band edge isn't well defined."}, {"member": "Si", "HSE06": -0.039, "r²SCAN": -0.011, "TASK": -0.015, "LAK": -0.022}, {"member": "S", "note": "In HSE06, r²SCAN, TASK and LAK its effect on the Fermi level is uncertain.", "HSE06": -0.088, "r²SCAN": -0.051, "TASK": -0.057, "LAK": -0.068}, {"member": "Ge", "HSE06": -0.094, "r²SCAN": -0.061, "TASK": -0.074, "LAK": -0.08}, {"member": "Se", "HSE06": -0.051, "r²SCAN": -0.02, "TASK": -0.028, "LAK": -0.029}, {"member": "Te", "HSE06": 0.012, "r²SCAN": 0.038, "TASK": 0.027, "LAK": 0.032}], "agreement": {"margin": 0.01, "all methods": {"on_each_member's_sign": {"agree": 6, "disagree": 0}, "on_each_pair's_order": {"agree": 13, "disagree": 0, "too_close_to_tell": 2}}, "r²SCAN against HSE06": {"on_each_member's_sign": {"agree": 6, "disagree": 0}, "on_each_pair's_order": {"agree": 13, "disagree": 0, "too_close_to_tell": 2}, "mean_difference": 0.0295, "mean_absolute_difference_as_percent_of_the_mean_size": 42.2, "mean_absolute_difference_in_changes_between_members_as_percent_of_their_mean_size": 10.6}, "TASK against HSE06": {"on_each_member's_sign": {"agree": 6, "disagree": 0}, "on_each_pair's_order": {"agree": 14, "disagree": 0, "too_close_to_tell": 1}, "mean_difference": 0.0165, "mean_absolute_difference_as_percent_of_the_mean_size": 30.3, "mean_absolute_difference_in_changes_between_members_as_percent_of_their_mean_size": 27.2}, "LAK against HSE06": {"on_each_member's_sign": {"agree": 6, "disagree": 0}, "on_each_pair's_order": {"agree": 13, "disagree": 0, "too_close_to_tell": 2}, "mean_difference": 0.0147, "mean_absolute_difference_as_percent_of_the_mean_size": 23.4, "mean_absolute_difference_in_changes_between_members_as_percent_of_their_mean_size": 16.6}}}, {"quantity": "the change in the gap once the lattice is free, in eV", "methods_and_checks": ["Plane-wave PAW calculations in VASP 6.6.1 (our patched build) of ordered supercells with the undoped lattice, on r²SCAN's structures (with rVV10 in a layered host), with no spin–orbit coupling. Our own script unfolds their bands onto the host's. None of these functionals has the carriers' dynamical screening, which narrows a real doped crystal's gap, and only the hybrid has part of their exchange. The gap's narrowing by carriers missed our check: for Si in β-Ga₂O₃ and Zn in GaAs, HSE06 gave only about 12% of that inferred from measurements, and the meta-GGAs about 5%. For 11 isovalent dopants in tetrahedral hosts and In₂O₃, HSE06's change of gap, with the lattice free, always had the measured sign, and a median error of 0.02 eV, or 18% (15 to 34% in the meta-GGAs). It missed our check on the differences between one host's dopants. The array's shape matters. For 147 dopants in two shapes of cell, scaled to one concentration, r²SCAN's change of gap differed by a median of 0.012 eV (28% of it), and for one in ten by over 0.04 eV, or more than its own size. The edges are the host's own, at Γ and at Γ, and each is the mean of any states that the dopant splits, at one k-point of the cell. Its own states, a split-off one or another valley may lie further into the gap. To that is added the undoped host's change of gap, in r²SCAN, under the strain that would free the doped cell."], "members": [{"member": "C", "HSE06": -0.029, "r²SCAN": -0.008, "TASK": -0.043, "LAK": -0.035}, {"member": "O", "note": "In HSE06, r²SCAN, TASK and LAK its carriers are neither clearly free nor clearly bound. In HSE06, r²SCAN, TASK and LAK a band edge isn't well defined."}, {"member": "Si", "HSE06": -0.033, "r²SCAN": -0.005, "TASK": -0.009, "LAK": -0.016}, {"member": "S", "note": "In HSE06, r²SCAN, TASK and LAK its effect on the Fermi level is uncertain.", "HSE06": -0.106, "r²SCAN": -0.07, "TASK": -0.076, "LAK": -0.086}, {"member": "Ge", "HSE06": -0.098, "r²SCAN": -0.065, "TASK": -0.077, "LAK": -0.083}, {"member": "Se", "HSE06": -0.094, "r²SCAN": -0.064, "TASK": -0.071, "LAK": -0.072}, {"member": "Te", "HSE06": -0.072, "r²SCAN": -0.047, "TASK": -0.057, "LAK": -0.052}], "agreement": {"margin": 0.01, "all methods": {"on_each_member's_sign": {"agree": 4, "disagree": 0, "too_close_to_tell": 2}, "on_each_pair's_order": {"agree": 11, "disagree": 0, "too_close_to_tell": 4}}, "r²SCAN against HSE06": {"on_each_member's_sign": {"agree": 4, "disagree": 0, "too_close_to_tell": 2}, "on_each_pair's_order": {"agree": 11, "disagree": 0, "too_close_to_tell": 4}, "mean_difference": 0.0288, "mean_absolute_difference_as_percent_of_the_mean_size": 40.0, "mean_absolute_difference_in_changes_between_members_as_percent_of_their_mean_size": 16.8}, "TASK against HSE06": {"on_each_member's_sign": {"agree": 5, "disagree": 0, "too_close_to_tell": 1}, "on_each_pair's_order": {"agree": 11, "disagree": 0, "too_close_to_tell": 4}, "mean_difference": 0.0165, "mean_absolute_difference_as_percent_of_the_mean_size": 29.4, "mean_absolute_difference_in_changes_between_members_as_percent_of_their_mean_size": 41.4}, "LAK against HSE06": {"on_each_member's_sign": {"agree": 6, "disagree": 0}, "on_each_pair's_order": {"agree": 12, "disagree": 0, "too_close_to_tell": 3}, "mean_difference": 0.0147, "mean_absolute_difference_as_percent_of_the_mean_size": 23.1, "mean_absolute_difference_in_changes_between_members_as_percent_of_their_mean_size": 26.2}}}, {"quantity": "the Fermi level's depth into the valence band, in eV", "methods_and_checks": ["Plane-wave PAW calculations in VASP 6.6.1 (our patched build) of ordered supercells with the undoped lattice, on r²SCAN's structures (with rVV10 in a layered host), with no spin–orbit coupling. Our own script unfolds their bands onto the host's. The rise of the absorption edge, or of the Fermi level over the valence edge, missed our check: for 10 donors in oxides and GaN, HSE06's was always above the measured one, by a median of 0.24 eV, or 82%, and the meta-GGAs' by 0.23 to 0.29 eV. It had the right order in 39 of the 41 pairs of one lab's samples that differ by over 0.05 eV. Between two shapes of cell, for 120 donors and acceptors in r²SCAN, the dopant's effect on the Fermi level differed by a median of 0.006 eV (2% of its depth), and for one in ten by over 0.04 eV (9%). Its effect on the mass differed by under 4% of the mass for nine in ten."], "members": [{"member": "C", "HSE06": 0.205, "r²SCAN": 0.19, "TASK": 0.197, "LAK": 0.184}, {"member": "Si", "HSE06": 0.216, "r²SCAN": 0.201, "TASK": 0.207, "LAK": 0.193}, {"member": "Ge", "HSE06": 0.214, "r²SCAN": 0.2, "TASK": 0.204, "LAK": 0.191}], "agreement": {"margin": 0.03, "all methods": {"on_each_member's_sign": {"agree": 3, "disagree": 0}, "on_each_pair's_order": {"agree": 0, "disagree": 0, "too_close_to_tell": 3}}, "r²SCAN against HSE06": {"on_each_member's_sign": {"agree": 3, "disagree": 0}, "on_each_pair's_order": {"agree": 0, "disagree": 0, "too_close_to_tell": 3}, "mean_difference": -0.0147, "mean_absolute_difference_as_percent_of_the_mean_size": 6.9, "mean_absolute_difference_in_changes_between_members_as_percent_of_their_mean_size": null}, "TASK against HSE06": {"on_each_member's_sign": {"agree": 3, "disagree": 0}, "on_each_pair's_order": {"agree": 0, "disagree": 0, "too_close_to_tell": 3}, "mean_difference": -0.009, "mean_absolute_difference_as_percent_of_the_mean_size": 4.3, "mean_absolute_difference_in_changes_between_members_as_percent_of_their_mean_size": null}, "LAK against HSE06": {"on_each_member's_sign": {"agree": 3, "disagree": 0}, "on_each_pair's_order": {"agree": 0, "disagree": 0, "too_close_to_tell": 3}, "mean_difference": -0.0223, "mean_absolute_difference_as_percent_of_the_mean_size": 10.6, "mean_absolute_difference_in_changes_between_members_as_percent_of_their_mean_size": null}}}, {"quantity": "the holes' optical mass, in free electron masses", "methods_and_checks": ["Plane-wave PAW calculations in VASP 6.6.1 (our patched build) of ordered supercells with the undoped lattice, on r²SCAN's structures (with rVV10 in a layered host), with no spin–orbit coupling. Our own script unfolds their bands onto the host's. The masses missed our check against measured plasma energies: for 10 pairs of host and dopant, HSE06's median error was 32%, and the meta-GGAs' 19 to 34%. In HSE06, Mo in In₂O₃ got no mass, and counts as a miss. P in Ge was within 1%, Sn in In₂O₃ about 10% too light, C in GaAs 45% too heavy, and Nb in SrTiO₃ 65% too light. Two labs' masses for Al in ZnO themselves differ by a factor of 1.8. Between two shapes of cell, for 120 donors and acceptors in r²SCAN, the dopant's effect on the Fermi level differed by a median of 0.006 eV (2% of its depth), and for one in ten by over 0.04 eV (9%). Its effect on the mass differed by under 4% of the mass for nine in ten."], "members": [{"member": "C", "HSE06": 0.457, "r²SCAN": 0.485, "TASK": 0.47, "LAK": 0.501}, {"member": "Si", "HSE06": 0.444, "r²SCAN": 0.469, "TASK": 0.456, "LAK": 0.487}, {"member": "Ge", "HSE06": 0.445, "r²SCAN": 0.47, "TASK": 0.458, "LAK": 0.488}], "agreement": {"margin": 0.04, "all methods": {"on_each_member's_sign": {"agree": 3, "disagree": 0}, "on_each_pair's_order": {"agree": 0, "disagree": 0, "too_close_to_tell": 3}}, "r²SCAN against HSE06": {"on_each_member's_sign": {"agree": 3, "disagree": 0}, "on_each_pair's_order": {"agree": 0, "disagree": 0, "too_close_to_tell": 3}, "mean_difference": 0.026, "mean_absolute_difference_as_percent_of_the_mean_size": 5.8, "mean_absolute_difference_in_changes_between_members_as_percent_of_their_mean_size": null}, "TASK against HSE06": {"on_each_member's_sign": {"agree": 3, "disagree": 0}, "on_each_pair's_order": {"agree": 0, "disagree": 0, "too_close_to_tell": 3}, "mean_difference": 0.0127, "mean_absolute_difference_as_percent_of_the_mean_size": 2.8, "mean_absolute_difference_in_changes_between_members_as_percent_of_their_mean_size": null}, "LAK against HSE06": {"on_each_member's_sign": {"agree": 3, "disagree": 0}, "on_each_pair's_order": {"agree": 0, "disagree": 0, "too_close_to_tell": 3}, "mean_difference": 0.0433, "mean_absolute_difference_as_percent_of_the_mean_size": 9.7, "mean_absolute_difference_in_changes_between_members_as_percent_of_their_mean_size": null}}}, {"quantity": "the holes' optical mass over that of the undoped host's rigid bands with as many, less one, in %", "methods_and_checks": ["Plane-wave PAW calculations in VASP 6.6.1 (our patched build) of ordered supercells with the undoped lattice, on r²SCAN's structures (with rVV10 in a layered host), with no spin–orbit coupling. Our own script unfolds their bands onto the host's. Between two shapes of cell, for 120 donors and acceptors in r²SCAN, the dopant's effect on the Fermi level differed by a median of 0.006 eV (2% of its depth), and for one in ten by over 0.04 eV (9%). Its effect on the mass differed by under 4% of the mass for nine in ten."], "members": [{"member": "C", "HSE06": 2.0, "r²SCAN": 3.0, "TASK": 3.0, "LAK": 3.0}, {"member": "Si", "HSE06": -1.0, "r²SCAN": 0.0, "TASK": 0.0, "LAK": 0.0}, {"member": "Ge", "HSE06": -1.0, "r²SCAN": 0.0, "TASK": 0.0, "LAK": 1.0}], "agreement": {"margin": 8.0, "all methods": {"on_each_member's_sign": {"agree": 0, "disagree": 0, "too_close_to_tell": 3}, "on_each_pair's_order": {"agree": 0, "disagree": 0, "too_close_to_tell": 3}}, "r²SCAN against HSE06": {"on_each_member's_sign": {"agree": 0, "disagree": 0, "too_close_to_tell": 3}, "on_each_pair's_order": {"agree": 0, "disagree": 0, "too_close_to_tell": 3}, "mean_difference": 1.0, "mean_absolute_difference_as_percent_of_the_mean_size": null, "mean_absolute_difference_in_changes_between_members_as_percent_of_their_mean_size": null}, "TASK against HSE06": {"on_each_member's_sign": {"agree": 0, "disagree": 0, "too_close_to_tell": 3}, "on_each_pair's_order": {"agree": 0, "disagree": 0, "too_close_to_tell": 3}, "mean_difference": 1.0, "mean_absolute_difference_as_percent_of_the_mean_size": null, "mean_absolute_difference_in_changes_between_members_as_percent_of_their_mean_size": null}, "LAK against HSE06": {"on_each_member's_sign": {"agree": 0, "disagree": 0, "too_close_to_tell": 3}, "on_each_pair's_order": {"agree": 0, "disagree": 0, "too_close_to_tell": 3}, "mean_difference": 1.33, "mean_absolute_difference_as_percent_of_the_mean_size": null, "mean_absolute_difference_in_changes_between_members_as_percent_of_their_mean_size": null}}}, {"quantity": "the rise of the vertical absorption edge with holes, at the undoped lattice, in eV", "methods_and_checks": ["Plane-wave PAW calculations in VASP 6.6.1 (our patched build) of ordered supercells with the undoped lattice, on r²SCAN's structures (with rVV10 in a layered host), with no spin–orbit coupling. Our own script unfolds their bands onto the host's. None of these functionals has the carriers' dynamical screening, which narrows a real doped crystal's gap, and only the hybrid has part of their exchange. The rise of the absorption edge, or of the Fermi level over the valence edge, missed our check: for 10 donors in oxides and GaN, HSE06's was always above the measured one, by a median of 0.24 eV, or 82%, and the meta-GGAs' by 0.23 to 0.29 eV. It had the right order in 39 of the 41 pairs of one lab's samples that differ by over 0.05 eV."], "members": [{"member": "C", "HSE06": 0.263, "r²SCAN": 0.268, "TASK": 0.23, "LAK": 0.217}, {"member": "Si", "HSE06": 0.369, "r²SCAN": 0.382, "TASK": 0.374, "LAK": 0.344}, {"member": "Ge", "HSE06": 0.313, "r²SCAN": 0.33, "TASK": 0.312, "LAK": 0.284}], "agreement": {"margin": 0.03, "all methods": {"on_each_member's_sign": {"agree": 3, "disagree": 0}, "on_each_pair's_order": {"agree": 3, "disagree": 0}}, "r²SCAN against HSE06": {"on_each_member's_sign": {"agree": 3, "disagree": 0}, "on_each_pair's_order": {"agree": 3, "disagree": 0}, "mean_difference": 0.0117, "mean_absolute_difference_as_percent_of_the_mean_size": 3.7, "mean_absolute_difference_in_changes_between_members_as_percent_of_their_mean_size": 11.3}, "TASK against HSE06": {"on_each_member's_sign": {"agree": 3, "disagree": 0}, "on_each_pair's_order": {"agree": 3, "disagree": 0}, "mean_difference": -0.00967, "mean_absolute_difference_as_percent_of_the_mean_size": 4.1, "mean_absolute_difference_in_changes_between_members_as_percent_of_their_mean_size": 35.8}, "LAK against HSE06": {"on_each_member's_sign": {"agree": 3, "disagree": 0}, "on_each_pair's_order": {"agree": 3, "disagree": 0}, "mean_difference": -0.0333, "mean_absolute_difference_as_percent_of_the_mean_size": 10.6, "mean_absolute_difference_in_changes_between_members_as_percent_of_their_mean_size": 19.8}}}, {"quantity": "the lattice's mean linear strain over the dopants' density, in Å³", "methods_and_checks": [{"for": ["C", "O", "Si", "Ge"], "about": "r²SCAN in VASP 6.6.1 (our patched build): the stress of an ordered supercell, relaxed at the undoped lattice, over the host's stiffness. Against measured lattices, for 17 dopants in Si, Ge, diamond, GaAs, GaSb and two oxides, the median error in the strain over the dopants' density was 0.25 Å³, or 9%, with every sign right, which passed our check. In those oxides, Nb's in SrTiO₃ was 1% too large, and Sn's in In₂O₃ 37% too small. It has no layered host."}, {"for": ["S", "Se", "Te"], "about": "r²SCAN in VASP 6.6.1 (our patched build): the stress of an ordered supercell, relaxed at the undoped lattice, over the host's stiffness. Against measured lattices, for 17 dopants in Si, Ge, diamond, GaAs, GaSb and two oxides, the median error in the strain over the dopants' density was 0.25 Å³, or 9%, with every sign right, which passed our check. In those oxides, Nb's in SrTiO₃ was 1% too large, and Sn's in In₂O₃ 37% too small. It has no layered host. "}], "members": [{"member": "C", "r²SCAN": -9.7}, {"member": "O", "note": "In HSE06, r²SCAN, TASK and LAK its carriers are neither clearly free nor clearly bound. In HSE06, r²SCAN, TASK and LAK a band edge isn't well defined.", "r²SCAN": -7.86}, {"member": "Si", "r²SCAN": -0.55}, {"member": "S", "note": "In HSE06, r²SCAN, TASK and LAK its effect on the Fermi level is uncertain.", "r²SCAN": 1.67}, {"member": "Ge", "r²SCAN": 0.32}, {"member": "Se", "r²SCAN": 3.99}, {"member": "Te", "r²SCAN": 7.76}]}, {"quantity": "the Fermi level's depth into the conduction band, in eV", "methods_and_checks": ["Plane-wave PAW calculations in VASP 6.6.1 (our patched build) of ordered supercells with the undoped lattice, on r²SCAN's structures (with rVV10 in a layered host), with no spin–orbit coupling. Our own script unfolds their bands onto the host's. The rise of the absorption edge, or of the Fermi level over the valence edge, missed our check: for 10 donors in oxides and GaN, HSE06's was always above the measured one, by a median of 0.24 eV, or 82%, and the meta-GGAs' by 0.23 to 0.29 eV. It had the right order in 39 of the 41 pairs of one lab's samples that differ by over 0.05 eV. Between two shapes of cell, for 120 donors and acceptors in r²SCAN, the dopant's effect on the Fermi level differed by a median of 0.006 eV (2% of its depth), and for one in ten by over 0.04 eV (9%). Its effect on the mass differed by under 4% of the mass for nine in ten."], "members": [{"member": "S", "note": "In HSE06, r²SCAN, TASK and LAK its effect on the Fermi level is uncertain.", "HSE06": 1.442, "r²SCAN": 1.37, "TASK": 1.312, "LAK": 1.252}, {"member": "Se", "HSE06": 1.417, "r²SCAN": 1.352, "TASK": 1.296, "LAK": 1.227}, {"member": "Te", "HSE06": 1.379, "r²SCAN": 1.32, "TASK": 1.264, "LAK": 1.19}], "agreement": {"margin": 0.03, "all methods": {"on_each_member's_sign": {"agree": 3, "disagree": 0}, "on_each_pair's_order": {"agree": 2, "disagree": 0, "too_close_to_tell": 1}}, "r²SCAN against HSE06": {"on_each_member's_sign": {"agree": 3, "disagree": 0}, "on_each_pair's_order": {"agree": 2, "disagree": 0, "too_close_to_tell": 1}, "mean_difference": -0.0653, "mean_absolute_difference_as_percent_of_the_mean_size": 4.6, "mean_absolute_difference_in_changes_between_members_as_percent_of_their_mean_size": 20.6}, "TASK against HSE06": {"on_each_member's_sign": {"agree": 3, "disagree": 0}, "on_each_pair's_order": {"agree": 2, "disagree": 0, "too_close_to_tell": 1}, "mean_difference": -0.122, "mean_absolute_difference_as_percent_of_the_mean_size": 8.6, "mean_absolute_difference_in_changes_between_members_as_percent_of_their_mean_size": 23.8}, "LAK against HSE06": {"on_each_member's_sign": {"agree": 3, "disagree": 0}, "on_each_pair's_order": {"agree": 2, "disagree": 0, "too_close_to_tell": 1}, "mean_difference": -0.19, "mean_absolute_difference_as_percent_of_the_mean_size": 13.4, "mean_absolute_difference_in_changes_between_members_as_percent_of_their_mean_size": 1.6}}}, {"quantity": "the electrons' optical mass, in free electron masses", "methods_and_checks": ["Plane-wave PAW calculations in VASP 6.6.1 (our patched build) of ordered supercells with the undoped lattice, on r²SCAN's structures (with rVV10 in a layered host), with no spin–orbit coupling. Our own script unfolds their bands onto the host's. The masses missed our check against measured plasma energies: for 10 pairs of host and dopant, HSE06's median error was 32%, and the meta-GGAs' 19 to 34%. In HSE06, Mo in In₂O₃ got no mass, and counts as a miss. P in Ge was within 1%, Sn in In₂O₃ about 10% too light, C in GaAs 45% too heavy, and Nb in SrTiO₃ 65% too light. Two labs' masses for Al in ZnO themselves differ by a factor of 1.8. Between two shapes of cell, for 120 donors and acceptors in r²SCAN, the dopant's effect on the Fermi level differed by a median of 0.006 eV (2% of its depth), and for one in ten by over 0.04 eV (9%). Its effect on the mass differed by under 4% of the mass for nine in ten."], "members": [{"member": "S", "note": "In HSE06, r²SCAN, TASK and LAK its effect on the Fermi level is uncertain.", "HSE06": 0.237, "r²SCAN": 0.244, "TASK": 0.272, "LAK": 0.26}, {"member": "Se", "HSE06": 0.234, "r²SCAN": 0.241, "TASK": 0.267, "LAK": 0.256}, {"member": "Te", "HSE06": 0.231, "r²SCAN": 0.238, "TASK": 0.263, "LAK": 0.253}], "agreement": {"margin": 0.02, "all methods": {"on_each_member's_sign": {"agree": 3, "disagree": 0}, "on_each_pair's_order": {"agree": 0, "disagree": 0, "too_close_to_tell": 3}}, "r²SCAN against HSE06": {"on_each_member's_sign": {"agree": 3, "disagree": 0}, "on_each_pair's_order": {"agree": 0, "disagree": 0, "too_close_to_tell": 3}, "mean_difference": 0.007, "mean_absolute_difference_as_percent_of_the_mean_size": 3.0, "mean_absolute_difference_in_changes_between_members_as_percent_of_their_mean_size": null}, "TASK against HSE06": {"on_each_member's_sign": {"agree": 3, "disagree": 0}, "on_each_pair's_order": {"agree": 0, "disagree": 0, "too_close_to_tell": 3}, "mean_difference": 0.0333, "mean_absolute_difference_as_percent_of_the_mean_size": 14.2, "mean_absolute_difference_in_changes_between_members_as_percent_of_their_mean_size": null}, "LAK against HSE06": {"on_each_member's_sign": {"agree": 3, "disagree": 0}, "on_each_pair's_order": {"agree": 0, "disagree": 0, "too_close_to_tell": 3}, "mean_difference": 0.0223, "mean_absolute_difference_as_percent_of_the_mean_size": 9.5, "mean_absolute_difference_in_changes_between_members_as_percent_of_their_mean_size": null}}}, {"quantity": "the electrons' optical mass over that of the undoped host's rigid bands with as many, less one, in %", "methods_and_checks": ["Plane-wave PAW calculations in VASP 6.6.1 (our patched build) of ordered supercells with the undoped lattice, on r²SCAN's structures (with rVV10 in a layered host), with no spin–orbit coupling. Our own script unfolds their bands onto the host's. Between two shapes of cell, for 120 donors and acceptors in r²SCAN, the dopant's effect on the Fermi level differed by a median of 0.006 eV (2% of its depth), and for one in ten by over 0.04 eV (9%). Its effect on the mass differed by under 4% of the mass for nine in ten."], "members": [{"member": "S", "note": "In HSE06, r²SCAN, TASK and LAK its effect on the Fermi level is uncertain.", "HSE06": 2.0, "r²SCAN": 3.0, "TASK": 4.0, "LAK": 3.0}, {"member": "Se", "HSE06": 1.0, "r²SCAN": 1.0, "TASK": 2.0, "LAK": 2.0}, {"member": "Te", "HSE06": 0.0, "r²SCAN": 0.0, "TASK": 0.0, "LAK": 0.0}], "agreement": {"margin": 8.0, "all methods": {"on_each_member's_sign": {"agree": 0, "disagree": 0, "too_close_to_tell": 3}, "on_each_pair's_order": {"agree": 0, "disagree": 0, "too_close_to_tell": 3}}, "r²SCAN against HSE06": {"on_each_member's_sign": {"agree": 0, "disagree": 0, "too_close_to_tell": 3}, "on_each_pair's_order": {"agree": 0, "disagree": 0, "too_close_to_tell": 3}, "mean_difference": 0.333, "mean_absolute_difference_as_percent_of_the_mean_size": null, "mean_absolute_difference_in_changes_between_members_as_percent_of_their_mean_size": null}, "TASK against HSE06": {"on_each_member's_sign": {"agree": 0, "disagree": 0, "too_close_to_tell": 3}, "on_each_pair's_order": {"agree": 0, "disagree": 0, "too_close_to_tell": 3}, "mean_difference": 1.0, "mean_absolute_difference_as_percent_of_the_mean_size": null, "mean_absolute_difference_in_changes_between_members_as_percent_of_their_mean_size": null}, "LAK against HSE06": {"on_each_member's_sign": {"agree": 0, "disagree": 0, "too_close_to_tell": 3}, "on_each_pair's_order": {"agree": 0, "disagree": 0, "too_close_to_tell": 3}, "mean_difference": 0.667, "mean_absolute_difference_as_percent_of_the_mean_size": null, "mean_absolute_difference_in_changes_between_members_as_percent_of_their_mean_size": null}}}, {"quantity": "the rise of the vertical absorption edge with electrons, at the undoped lattice, in eV", "methods_and_checks": ["Plane-wave PAW calculations in VASP 6.6.1 (our patched build) of ordered supercells with the undoped lattice, on r²SCAN's structures (with rVV10 in a layered host), with no spin–orbit coupling. Our own script unfolds their bands onto the host's. None of these functionals has the carriers' dynamical screening, which narrows a real doped crystal's gap, and only the hybrid has part of their exchange. The rise of the absorption edge, or of the Fermi level over the valence edge, missed our check: for 10 donors in oxides and GaN, HSE06's was always above the measured one, by a median of 0.24 eV, or 82%, and the meta-GGAs' by 0.23 to 0.29 eV. It had the right order in 39 of the 41 pairs of one lab's samples that differ by over 0.05 eV."], "members": [{"member": "S", "note": "In HSE06, r²SCAN, TASK and LAK its effect on the Fermi level is uncertain.", "HSE06": 1.444, "r²SCAN": 1.402, "TASK": 1.352, "LAK": 1.269}, {"member": "Se", "HSE06": 1.456, "r²SCAN": 1.415, "TASK": 1.365, "LAK": 1.283}, {"member": "Te", "HSE06": 1.481, "r²SCAN": 1.441, "TASK": 1.388, "LAK": 1.306}], "agreement": {"margin": 0.03, "all methods": {"on_each_member's_sign": {"agree": 3, "disagree": 0}, "on_each_pair's_order": {"agree": 1, "disagree": 0, "too_close_to_tell": 2}}, "r²SCAN against HSE06": {"on_each_member's_sign": {"agree": 3, "disagree": 0}, "on_each_pair's_order": {"agree": 1, "disagree": 0, "too_close_to_tell": 2}, "mean_difference": -0.041, "mean_absolute_difference_as_percent_of_the_mean_size": 2.8, "mean_absolute_difference_in_changes_between_members_as_percent_of_their_mean_size": null}, "TASK against HSE06": {"on_each_member's_sign": {"agree": 3, "disagree": 0}, "on_each_pair's_order": {"agree": 1, "disagree": 0, "too_close_to_tell": 2}, "mean_difference": -0.092, "mean_absolute_difference_as_percent_of_the_mean_size": 6.3, "mean_absolute_difference_in_changes_between_members_as_percent_of_their_mean_size": null}, "LAK against HSE06": {"on_each_member's_sign": {"agree": 3, "disagree": 0}, "on_each_pair's_order": {"agree": 1, "disagree": 0, "too_close_to_tell": 2}, "mean_difference": -0.174, "mean_absolute_difference_as_percent_of_the_mean_size": 11.9, "mean_absolute_difference_in_changes_between_members_as_percent_of_their_mean_size": null}}}, {"quantity": "the scattering potential for electrons, in eV Å³", "methods_and_checks": ["Plane-wave PAW calculations in VASP 6.6.1 (our patched build) of ordered supercells with the undoped lattice, on r²SCAN's structures (with rVV10 in a layered host), with no spin–orbit coupling. Our own script unfolds their bands onto the host's. The array folds host states near the conduction edge onto each other, and the dopant's self-consistent potential mixes them. The scattering potential is the root-mean-square matrix element between those that first become nearly level, about 1.21 eV from the edge and 0.60 Å⁻¹ apart, times the cell's volume. Where a second band is nearly level at the same wavevector, the mean includes the element with it too, which may be zero by symmetry. In the Born approximation the rate of scattering between them goes as its square. It isn't a mobility, and says nothing of scattering between other states. It's left out where the dopant mixes them strongly with further levels. It hasn't been checked against measurements."], "members": [{"member": "S", "note": "In HSE06, r²SCAN, TASK and LAK its effect on the Fermi level is uncertain.", "HSE06": 150.0, "r²SCAN": 130.0, "TASK": 140.0, "LAK": 150.0}, {"member": "Se", "HSE06": 88.0, "r²SCAN": 76.0, "TASK": 82.0, "LAK": 86.0}, {"member": "Te", "HSE06": 25.0, "r²SCAN": 23.0, "TASK": 28.0, "LAK": 22.0}], "agreement": {"margin": 10.0, "all methods": {"on_each_member's_sign": {"agree": 3, "disagree": 0}, "on_each_pair's_order": {"agree": 3, "disagree": 0}}, "r²SCAN against HSE06": {"on_each_member's_sign": {"agree": 3, "disagree": 0}, "on_each_pair's_order": {"agree": 3, "disagree": 0}, "mean_difference": -11.3, "mean_absolute_difference_as_percent_of_the_mean_size": 12.9, "mean_absolute_difference_in_changes_between_members_as_percent_of_their_mean_size": 14.4}, "TASK against HSE06": {"on_each_member's_sign": {"agree": 3, "disagree": 0}, "on_each_pair's_order": {"agree": 3, "disagree": 0}, "mean_difference": -4.33, "mean_absolute_difference_as_percent_of_the_mean_size": 7.2, "mean_absolute_difference_in_changes_between_members_as_percent_of_their_mean_size": 10.4}, "LAK against HSE06": {"on_each_member's_sign": {"agree": 3, "disagree": 0}, "on_each_pair's_order": {"agree": 3, "disagree": 0}, "mean_difference": -1.67, "mean_absolute_difference_as_percent_of_the_mean_size": 1.9, "mean_absolute_difference_in_changes_between_members_as_percent_of_their_mean_size": 2.4}}}]}